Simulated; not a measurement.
{"formula": "Li3GaSiO5", "space_group": "Pna2_1", "property": "band gap", "method": {"name": "HSE06, without phonons or spin–orbit coupling, but for the values that name the coupling", "program": "dft"}, "notes": ["HSE06's band edges were sought on its k-mesh, at points where the ground state's bands lie at or near their edges, and where its own levels pointed to a narrower gap. So a place that symmetry doesn't fix is usually taken from those bands, and is only rough.", "Coordinates of k are in the reciprocal axes of the conventional cell."], "structure": {"cell": {"a": 5.376, "b": 15.544, "c": 4.846}, "sites": [["Li", "4a", 0.1647, 0.0053, 0], ["Li", "4a", 0.167, 0.593, 0.0032], ["Li", "4a", 0.1776, 0.1952, 0.0035], ["Ga", "4a", 0.1684, 0.8009, 0.0049], ["Si", "4a", 0.1665, 0.4024, 0.9997], ["O", "4a", 0.119, 0.6015, 0.4017], ["O", "4a", 0.1597, 0.2034, 0.4076], ["O", "4a", 0.1821, 0.3949, 0.3427], ["O", "4a", 0.1838, 0.9859, 0.3994], ["O", "4a", 0.1867, 0.8132, 0.3876]], "relaxed_in": "r²SCAN", "starting_structure": "a calculated one from the Materials Project"}, "values": {"band_gap_eV": 5.74, "gap_type": "indirect", "valence_top_at": "near k = (0, 0, 0.47)", "conduction_bottom_at": "Γ", "least_direct_gap_eV": 5.88, "least_direct_gap_at": "Γ", "band_gap_with_spin_orbit_eV": 5.74}, "ground_state": {"method": "r²SCAN", "program": "dft", "energy_above_hull_meV_per_atom": 0, "band_gap_eV": 4.55, "magnetic_order": "none"}, "notes_on_the_results": {"notes": ["Spin–orbit coupling doesn't change the gap in r²SCAN on this structure, and so is taken not to change HSE06's."], "on_the_method": {"known_error": "In our tests on crystals other than halides to which it gave 4 to 6 eV, HSE06 missed 14 measured band gaps by 0.4 eV on average, nearly always too narrow, and 28 edges of absorption by as much, either way."}}, "run_times": {"this_property": ["HSE06 single point with band energies (40 atoms, 12 k-points, bands at 8 k-points): 89 s on 16 vCPUs (AMD EPYC).", "r²SCAN+SOC single point with band energies (40 atoms, 24 k-points, with a search for the band edges over many further k-points): 2.2 min on 16 vCPUs (AMD EPYC).", "Together these used 59 vCPU-minutes.", "Of these, the runs added for a study of the band edges with spin–orbit coupling (methods run: r²SCAN+SOC) used 35 vCPU-minutes.", "A calculation may also rest on runs that weren't added for it."]}}